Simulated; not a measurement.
{"formula": "Ba3Sr2In2", "space_group": "R-3m", "property": "phonon-limited electrical resistivity", "method": {"name": "An attempt at harmonic phonons and their coupling to each spin's electrons by linear response in PBEsol, without spin–orbit coupling", "program": "dft", "known_error": "It leaves out magnons and disorder of the spins, and in our tests it gave 0.24 to 0.79 times the measured resistivities of seven magnets that are ordered at 300 K, and Fe's current a polarisation of 21%, against 77% measured in a film (arXiv:2412.20531)."}, "notes": ["It's in PBEsol since we don't run r²SCAN's linear response on magnets."], "caution": "The crystal's structure or ground state is in some doubt; see the notes after the results.", "values": {"resistivity_300K_microohm_cm": null}, "structure": {"cell": {"a": 5.956, "c": 29.505}, "sites": [["Ba", "3a", 0, 0, 0], ["Ba", "6c", 0, 0, 0.1365], ["Sr", "6c", 0, 0, 0.3913], ["In", "6c", 0, 0, 0.2615]], "relaxed_in": "r²SCAN", "starting_structure": "a calculated one from the Alexandria database"}, "ground_state": {"method": "r²SCAN", "program": "dft", "energy_above_hull_meV_per_atom": 28, "magnetic_order": "ferromagnetic"}, "notes_on_the_results": {"notes": ["No value is given. PBEsol loses its moments, so the response would be of another state than the ground state's. Either state may be the real one.", "The remaining notes are on the crystal's structure and ground state.", "DFT often gives a metal weak moments that the real one lacks, so this one's may not be real."]}, "run_times": {"this_property": ["PBEsol single point (7 atoms, 32 k-points, spin-polarised): 8 s on 4 vCPUs (Intel Xeon).", "PBEsol relaxation (7 atoms, 196 k-points, 7 steps): 22 s on 4 vCPUs (Intel Xeon).", "PBEsol relaxation, 2 runs (7 atoms, 392 k-points): 10 s (5 steps) and 27 s (spin-polarised, 3 steps) on 16 vCPUs (Intel Xeon).", "Together these used 12 vCPU-minutes."]}}